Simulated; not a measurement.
{"formula": "Ag2MgSnS4", "space_group": "P-42m", "property": "point defect", "of": {"defect": "Sr on Ag's site"}, "method": {"name": "HSE06 supercell at one k-point, with the atoms held where r²SCAN left them after a search in PBEsol, and corrected for its size", "program": "VASP 6.6.1, with our DFT code for the band gap and the permittivities, and pydefect 0.10.1 for the correction"}, "notes": ["Charges from +1 to −1 were calculated, in a supercell of 48 atoms whose images lie 10.0 Å apart. There, at one mean-value k-point, away from Γ, VASP relaxed ten defect structures with PBEsol, and then, with r²SCAN, the best at each charge that the defect held. A relaxation stops, often at its first step in the second functional, once it is predicted to gain under 4 meV more in the first or 8 meV in the second, and that gain is counted. One that runs out of steps may have up to 50 meV left. The size correction (after Kumagai and Oba) uses a static permittivity of 8.3 to 8.6 by axis.", "Only the nearest neighbours are listed, so longer bonds may be left out.", "A shallow level's depth isn't the hybrid's own, since the model takes its mass and permittivity from the study in r²SCAN.", "The remaining notes are on the crystal's structure and ground state.", "r²SCAN puts Cu's and Ag's filled d levels too high, so such a compound's gap is typically 0.6 to 1.1 eV too narrow, and can close."], "caution": "Some of these results are doubtful; see the notes after them.", "values": {"host_band_gap_eV": 1.59, "stable_charges": [1, 0], "further_charges_may_be_stable": true, "transition_levels": [{"charges": "+1/0", "above_valence_band_eV": 1.55, "below_conduction_band_eV": 0.04, "kind": "shallow donor"}]}, "structure": {"cell": {"a": 5.65, "c": 5.98}, "sites": [["Ag", "2e", 0.5, 0, 0], ["Mg", "1b", 0.5, 0.5, 0.5], ["Sn", "1c", 0, 0, 0.5], ["S", "4n", 0.2471, 0.2471, 0.2653]], "relaxed_in": "r²SCAN", "starting_structure": "a calculated one, made by putting other elements into a structure from the Materials Project or the Crystallography Open Database and relaxing it with the learned potential PET-OMat"}, "ground_state": {"method": "r²SCAN", "program": "our DFT code", "energy_above_hull_meV_per_atom": 22, "magnetic_order": "none"}, "notes_on_the_results": {"notes": ["VASP then ran HSE06 on two of the defect's structures and on the perfect cell, with the atoms held. Those are the states that were stable in r²SCAN or might become so, and the hybrid hasn't tested any other charge. The valence-band top is the perfect cell's highest level, moved by r²SCAN's step from its k-point to the true top, and the gap of 1.6 eV is HSE06's by our DFT code. These values leave out spin–orbit coupling, which narrows the ground state's gap by 0.02 eV.", "As the Fermi level rises through the gap, the defect's charge goes from +1 to 0. (+1/0) is shallow: no deeper state of its electron was found, and a hydrogen-like model with a calculated band mass of 0.22 free-electron masses binds it by roughly 0.042 eV. No negative state was found to be stable in the gap (but no starting structure put a second electron into the first one's distortion).", "Counting from the valence-band top, the study from r²SCAN's energies, in the same gap, has (+1/0) at 1.52 eV. That study's energy at a charge of 0 isn't plain r²SCAN's, whose self-interaction tends to spread a carrier. The trapped electron's energy is taken from its orbital, as calculated in the same structure without that carrier. Not all of that study's levels are settled.", "At a charge of +1, it has 4 S at 2.82 Å, where Ag had 4 S at 2.55 Å.", "At a charge of −1 the extra electrons spread widely from each of the search's usual starting structures that settled in PBEsol, whose conduction band lies too low. So four distorted starting structures were relaxed again at a k-point where that band lies 0.18 eV higher. None gave a settled structure with those electrons localised in the gap. A DX centre isn't ruled out.", "The remaining notes are on the crystal's structure and ground state.", "Another structure of this formula, one from Alexandria in space group I-4, lies 17 meV per atom below the crystal."], "on_the_method": {"known_error": "Twenty donors' levels were 0.13 eV from measured ones on average, but the eight deeper than 0.1 eV were 0.3 off and the worst 1.2."}}, "run_times": {"this_property": ["Our DFT code, r²SCAN single point (8 atoms, 48 k-points): 9 s on 4 vCPUs (Intel Xeon).", "Our DFT code, HSE06 single point with band energies (8 atoms, 5×5×5 k-mesh, bands at 3 k-points): 49 s on 16 vCPUs (AMD EPYC).", "Our DFT code, r²SCAN single point with band energies (8 atoms, 5×5×5 k-mesh, bands at 4 k-points): 13 s on 4 vCPUs (Intel Xeon).", "Our DFT code, r²SCAN DFPT Γ-point phonons, permittivity and Born charges with their ground state (8 atoms, 128 k-points, further k-points of its own for the field's response): 35 s on 16 vCPUs (AMD EPYC).", "pydefect, finite-size charge corrections, 13 runs: 2 to 3 s each on 4 vCPUs, summing to 31 s.", "Its runs, timed or not, include those on the perfect crystal, and the semilocal search for the defect's structures."]}}